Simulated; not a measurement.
{"formula": "CuBSeS", "space_group": "Cc", "property": "point defect", "of": {"defect": "Tb on Cu's site"}, "method": {"name": "r²SCAN supercell at one k-point, searched from several starting structures in PBEsol, corrected for its size, and set against HSE06's band edges, with the 4f electrons of Tb held in the core, as many as Tb³⁺ has", "program": "VASP 6.6.1, with our DFT code for the band edges and the permittivity, and pydefect 0.10.1 for the correction", "known_error": "This sort of defect wasn't checked systematically, but donors' levels deeper than 0.1 eV were 0.4 eV from measured ones on average, and anion vacancies' 0.6 eV; any level at which the 4f shell of Tb gains or loses an electron is missing, and so is any charge that needs one; formation energies were 0.5 eV off for Schottky and Frenkel pairs, nearly all in halides, and a like calculation of neutral oxygen vacancies was 0.8 eV off."}, "notes": ["Charges from +2 to 0 were calculated, in a supercell of 64 atoms whose images lie 10.3 Å apart. There, at one mean-value k-point, away from Γ, VASP relaxed 13 defect structures with PBEsol, and then, with r²SCAN, the best at each charge that the defect held. A relaxation stops, often at its first step in the second functional, once it is predicted to gain under 4 meV more in the first or 8 meV in the second, and that gain is counted. One that runs out of steps may have up to 50 meV left. The size correction (after Kumagai and Oba) uses a static permittivity of 9.3 to 9.8 by axis.", "The remaining notes are on the crystal's structure and ground state.", "r²SCAN puts Cu's and Ag's filled d levels too high, so such a compound's gap is typically 0.6 to 1.1 eV too narrow, and can close."], "caution": "Some of these results are doubtful; see the notes after them.", "values": {"host_band_gap_eV": 2.37, "stable_charges": [2, 1, 0], "further_charges_may_be_stable": true, "transition_levels": [{"charges": "+2/+1", "above_valence_band_eV": 1.46, "below_conduction_band_eV": 0.91}, {"charges": "+1/0", "above_valence_band_eV": 1.52, "below_conduction_band_eV": 0.85}], "formation_energy_with_fermi_level_at_valence_band_top_eV": {"+2": 2.61, "+1": 4.07, "0": 5.6}, "formation_energy_with_fermi_level_in_mid_gap_eV": 4.99, "growth_for_these_energies": {"favours_the_defect": "most", "chemical_potentials_from_elements_at_0_K_eV": {"Tb": -5.13, "Cu": -0.17}, "in_equilibrium_with": ["the phases into which the crystal would decompose, in its place", "solid BS from our own calculations", "solid CuBS₂ from the Materials Project", "solid Cu₃BSe₄ from Alexandria", "solid Tb₂Se₃ (structure by analogy)", "solid CuB₄S₂ from our own calculations"]}, "unpaired_electrons_outside_4f_shells": {"+2": 0, "+1": 1, "0": 0}, "capture_of_a_carrier": {"charge_before": 1, "captures": "hole", "zero_phonon_line_eV": 1.46, "relaxation_energy_eV": 0.77, "mean_phonon_energy_meV": 22, "huang_rhys_factor": null, "classical_barrier_to_nonradiative_capture_eV": 0.16, "emission_peak_if_radiative_eV": 0.69, "emission_width_at_300_K_eV": 0.48}}, "structure": {"cell": {"a": 7.272, "b": 7.272, "c": 5.846, "beta": 127.08}, "sites": [["Cu", "4a", 0, 0.137, 0], ["B", "4a", 0.0228, 0.385, 0.5011], ["Se", "4a", 0.165, 0.1479, 0.7502], ["S", "4a", 0.1161, 0.4019, 0.2516]], "relaxed_in": "r²SCAN", "starting_structure": "a calculated one from the Open Quantum Materials Database"}, "ground_state": {"method": "r²SCAN", "program": "our DFT code", "energy_above_hull_meV_per_atom": 35, "magnetic_order": "none"}, "notes_on_the_results": {"notes": ["Aligned by the mean electrostatic potential, HSE06's valence-band top lies 0.62 eV below r²SCAN's, and its conduction-band bottom 0.09 eV above r²SCAN's, whose gap is 1.66 eV with the supercell's settings. Unless it is said below, a deep level stays put while those edges move, so its depth changes by that edge's shift.", "At a charge of +2, it has 2 S at 2.54 Å, 3 Se at 2.67 to 3.16 Å, 1 B at 2.97 Å and 1 Cu at 3.07 Å, where Cu had 2 S at 2.26 Å and 2 Se at 2.39 Å, and lies 0.6 Å off the site. At a charge of +1, with one unpaired electron and 56% of the atoms' spin on one B and one Tb, it has 3 Se at 2.59 to 3.15 Å, 3 S at 2.60 to 3.08 Å, 2 B at 2.67 to 3.04 Å and 1 Cu at 2.90 Å, where Cu had 2 S at 2.26 Å and 2 Se at 2.39 Å, and lies 1.1 Å off the site. At a charge of 0, it has 2 B at 2.49 to 2.97 Å, 2 Se at 2.59 to 2.99 Å, 3 S at 2.63 to 2.94 Å and 2 Cu at 2.88 to 3.35 Å, where Cu had 2 S at 2.26 Å, 2 Se at 2.39 Å and 1 Cu at 3.54 Å (of which 1 Se is now 3.28 Å away), and lies 1.2 Å off the site, and one Se atom has moved 0.7 Å away from the defect's site.", "These energies put the crystal 35 meV per atom above its competing phases of other formulas, so it is taken as level with them, which narrows the chemical potentials' range or fixes them.", "At a charge of +1 the defect can capture a hole from the valence-band top, which frees 1.46 eV. The atoms then move, by 20.9 amu^½ Å in mass-weighted distance, and give 0.77 eV to phonons, so the emission peaks at 0.69 eV. By the forces that set off that motion, the phonons' mean energy is 22 meV, and so the Huang–Rhys factor is 34. That makes the band 0.31 eV wide at half its height in the cold, and 0.48 eV at 300 K. The two states' parabolas cross 0.16 eV up, which is the classical barrier to capture without light. Any error in HSE06's gap passes into these energies. Stiff modes rule the phonons' mean energy, and far softer ones the atoms' motion, so that Huang–Rhys factor can't be trusted. This isn't the light of a transition within Tb's own d or f shells, which wasn't calculated. In our tests in GaN, this method's emission peaks were 0.15 to 0.9 eV too low.", "The 4f electrons of Tb are held in the core, so any band edge, level or trapping that they would bring is left out. No run was made at a negative charge, since the search stops where PBEsol shows no level of the defect's own for more electrons, so such a state isn't ruled out.", "The charge +1 is stable by only 0.03 eV, which is within this method's error, so it may not be stable at all. Only the nearest neighbours are listed, so longer bonds may be left out."]}, "run_times": {"this_property": ["Our DFT code, r²SCAN single point (8 atoms, 75 k-points): 12 s on 4 vCPUs (AMD EPYC).", "Our DFT code, HSE06 single point with band energies (8 atoms, 75 k-points, bands at 2 k-points): 49 s on 16 vCPUs (AMD EPYC).", "Our DFT code, r²SCAN single point with band energies (8 atoms, 150 k-points, bands at 4 k-points): 15 s on 4 vCPUs (AMD EPYC).", "Our DFT code, r²SCAN DFPT Γ-point phonons, permittivity and Born charges with their ground state (8 atoms, 120 k-points, further k-points of its own for the field's response): 44 s on 16 vCPUs (AMD EPYC).", "pydefect, finite-size charge corrections, 11 runs: 2 to 3 s each on 4 vCPUs, summing to 27 s.", "Its runs, timed or not, include those on the perfect crystal, and any on an element, but not those behind its hull of competing phases."]}}